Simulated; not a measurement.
{"series": "Capture at the (0/-1) level of Ga on an anion's site, in several hosts", "what_changes": "the host", "about": "These values are gathered from the members' own records, and the series may have further members that aren't given here. A pair of members is compared in the methods that have both. The methods disagree on it if two put it in opposite orders, each by more than any stated margin, and it's otherwise too close to tell if one is within that margin. Signs are counted likewise. A percentage is null where the mean size is within the margin. Agreement between methods doesn't show that they're right.", "quantities": [{"quantity": "the level above the valence band, in eV", "methods_and_checks": ["DFT, in supercells of 120 to 224 sites, with the screened hybrid HSE06, r²SCAN with 1/ε∞ of exact exchange (DD-r²SCAN), the middle-range hybrid HISS and plain r²SCAN. Each has its own band edges and its own curves, along the line between the two charges' minima. A small v is a vacancy. HSE06's levels passed their lab check, missing 55 measured ones, mostly in Si, Ge and GaN, by 0.13 eV on average (10% of the gap), while HISS's and r²SCAN's failed it. HSE06's differences within a host missed by 0.14 eV, nearly their own mean size, its only three in oxides were about 0.4 eV too shallow, and no gate oxide or silicon nitride was checked."], "members": [{"member": "Ga_As in In₀.₅Ga₀.₅As, with In and Ga in alternate (001) planes (the real alloy is mostly random)", "note": "It's outside the gap in r²SCAN.", "HSE06": 0.6, "DD-r²SCAN": 0.53, "HISS": 0.68}, {"member": "Ga_Sb in zinc-blende GaSb", "note": "Its own record has further notes.", "HSE06": 0.09}, {"member": "Ga_As in zinc-blende GaAs", "note": "Its own record has further notes.", "HSE06": 0.46, "DD-r²SCAN": 0.39, "HISS": 0.62}, {"member": "Ga_P in zinc-blende InP", "note": "Its own record has further notes.", "HSE06": 0.8, "DD-r²SCAN": 0.81, "HISS": 0.95}, {"member": "Ga_P in zinc-blende GaP", "note": "Its own record has further notes.", "HSE06": 0.86, "DD-r²SCAN": 0.86, "HISS": 1.01, "r²SCAN": 0.61}, {"member": "Ga_N in wurtzite GaN", "HSE06": 2.64, "DD-r²SCAN": 2.88, "HISS": 3.05, "r²SCAN": 2.07}]}, {"quantity": "the mean of the two charges' relaxation energies, in eV", "methods_and_checks": ["DFT, in supercells of 120 to 224 sites, with the screened hybrid HSE06, r²SCAN with 1/ε∞ of exact exchange (DD-r²SCAN), the middle-range hybrid HISS and plain r²SCAN. Each has its own band edges and its own curves, along the line between the two charges' minima. A small v is a vacancy. These missed their lab check: 20 in HSE06, mostly in GaN, were too large by 0.17 eV on average (53% of their mean), as an offset and not a factor, though changes within a host were good to 28%."], "members": [{"member": "Ga_As in In₀.₅Ga₀.₅As, with In and Ga in alternate (001) planes (the real alloy is mostly random)", "HSE06": 0.24, "r²SCAN": 0.17}, {"member": "Ga_Sb in zinc-blende GaSb", "note": "Its own record has further notes.", "HSE06": 0.03}, {"member": "Ga_As in zinc-blende GaAs", "note": "Its own record has further notes."}, {"member": "Ga_P in zinc-blende InP", "note": "Its own record has further notes.", "DD-r²SCAN": 0.25, "r²SCAN": 0.21}, {"member": "Ga_P in zinc-blende GaP", "note": "Its own record has further notes.", "HSE06": 0.27}, {"member": "Ga_N in wurtzite GaN", "HSE06": 0.53, "DD-r²SCAN": 0.54, "HISS": 0.59, "r²SCAN": 0.48}]}, {"quantity": "the classical barrier to capturing an electron, in eV, where the level is in the gap and the curves give one under 2.5", "methods_and_checks": ["DFT, in supercells of 120 to 224 sites, with the screened hybrid HSE06, r²SCAN with 1/ε∞ of exact exchange (DD-r²SCAN), the middle-range hybrid HISS and plain r²SCAN. Each has its own band edges and its own curves, along the line between the two charges' minima. A small v is a vacancy. These missed their lab check: half of 16 in HSE06 were 0.12 to 2.3 eV where the measured activation energy is under 0.09, so a high one doesn't show that the real capture is slow."], "members": [{"member": "Ga_As in In₀.₅Ga₀.₅As, with In and Ga in alternate (001) planes (the real alloy is mostly random)", "HSE06": 0.05, "DD-r²SCAN": 0.01, "HISS": 0.0}, {"member": "Ga_Sb in zinc-blende GaSb", "note": "Its own record has further notes. HSE06's rests on an extended curve."}, {"member": "Ga_As in zinc-blende GaAs", "note": "Its own record has further notes. HSE06's and HISS's rest on an extended curve.", "HSE06": 0.07, "HISS": 0.08}, {"member": "Ga_P in zinc-blende InP", "note": "Its own record has further notes. HSE06's, DD-r²SCAN's, HISS's and r²SCAN's rest on an extended curve.", "HSE06": 0.06, "r²SCAN": 0.07}, {"member": "Ga_P in zinc-blende GaP", "note": "Its own record has further notes. HSE06's, DD-r²SCAN's, HISS's and r²SCAN's rest on an extended curve."}, {"member": "Ga_N in wurtzite GaN", "note": "HSE06's, DD-r²SCAN's and HISS's rest on an extended curve.", "HSE06": 0.0, "DD-r²SCAN": 0.04, "HISS": 0.07, "r²SCAN": 0.02}]}, {"quantity": "the classical barrier to capturing a hole, in eV, where the level is in the gap and the curves give one under 2.5", "methods_and_checks": ["DFT, in supercells of 120 to 224 sites, with the screened hybrid HSE06, r²SCAN with 1/ε∞ of exact exchange (DD-r²SCAN), the middle-range hybrid HISS and plain r²SCAN. Each has its own band edges and its own curves, along the line between the two charges' minima. A small v is a vacancy. These missed their lab check: half of 16 in HSE06 were 0.12 to 2.3 eV where the measured activation energy is under 0.09, so a high one doesn't show that the real capture is slow."], "members": [{"member": "Ga_As in In₀.₅Ga₀.₅As, with In and Ga in alternate (001) planes (the real alloy is mostly random)", "note": "HSE06's is 0.2 to 0.4, by where the extension begins. DD-r²SCAN's and HISS's rest on an extended curve."}, {"member": "Ga_Sb in zinc-blende GaSb", "note": "Its own record has further notes. HSE06's rests on an extended curve.", "HSE06": 0.04}, {"member": "Ga_As in zinc-blende GaAs", "note": "Its own record has further notes. HSE06's is 0.1 to 0.3, by where the extension begins."}, {"member": "Ga_P in zinc-blende InP", "note": "Its own record has further notes. HSE06's, DD-r²SCAN's, HISS's and r²SCAN's rest on an extended curve."}, {"member": "Ga_P in zinc-blende GaP", "note": "Its own record has further notes. HSE06's, DD-r²SCAN's, HISS's and r²SCAN's rest on an extended curve."}, {"member": "Ga_N in wurtzite GaN", "note": "HSE06's and r²SCAN's rest on an extended curve."}]}]}